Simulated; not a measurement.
{"formula": "Zn4P6N12S", "space_group": "I-43m", "property": "point defect", "of": {"defect": "Zn vacancy"}, "method": {"name": "HSE06 supercell at one k-point, with the atoms held where r²SCAN left them after a search in PBEsol, and corrected for its size", "program": "VASP 6.6.1, with our DFT code for the band gap and the permittivities, and pydefect 0.10.1 for the correction", "known_error": "This sort of defect wasn't checked systematically, but donors' levels deeper than 0.1 eV were 0.3 eV from measured ones on average, and anion vacancies' 0.5 eV; it binds localised holes less deeply than our study in r²SCAN, by up to 2 eV in the widest gaps."}, "notes": ["The remaining notes are on the crystal's structure and ground state.", "The gap in r²SCAN is typically 20 to 30% too narrow, by our tests."], "caution": "Some of these results are doubtful; see the notes after them.", "structure": {"cell": {"a": 8.176}, "sites": [["Zn", "8c", 0.1658, 0.1658, 0.1658], ["P", "12d", 0.25, 0.5, 0], ["N", "24g", 0.1401, 0.1401, 0.41], ["S", "2a", 0, 0, 0]], "relaxed_in": "r²SCAN", "starting_structure": "a calculated one from the Materials Project"}, "values": {"host_band_gap_eV": 5.83, "stable_charges": null, "transition_levels": [{"charges": "+4/+3", "above_valence_band_eV": null, "below_conduction_band_eV": null}, {"charges": "+3/+2", "above_valence_band_eV": null, "below_conduction_band_eV": null}, {"charges": "+2/-1", "above_valence_band_eV": null, "below_conduction_band_eV": null}, {"charges": "-1/-2", "above_valence_band_eV": 1.49, "below_conduction_band_eV": 4.34}]}, "ground_state": {"method": "r²SCAN", "program": "our DFT code", "energy_above_hull_meV_per_atom": 0, "magnetic_order": "none"}, "notes_on_the_results": {"notes": ["Charges from +4 to −2 were calculated, in a supercell of 92 atoms whose images lie 11.6 Å apart. There, at one mean-value k-point, away from Γ, VASP relaxed 37 defect structures with PBEsol, and then, with r²SCAN, the best at each charge that the defect held. A relaxation stops, often at its first step in the second functional, once it is predicted to gain under 4 meV more in the first or 8 meV in the second, and that gain is counted. One that runs out of steps may have up to 50 meV left. The size correction (after Kumagai and Oba) uses a static permittivity of 8.1.", "VASP then ran HSE06 on seven of the defect's structures and on the perfect cell, with the atoms held. Those are the states that were stable in r²SCAN or might become so, and the hybrid hasn't tested any other charge. The valence-band top is the perfect cell's highest level, moved by r²SCAN's step from its k-point to the true top, and the gap of 5.8 eV is HSE06's by our DFT code.", "As the Fermi level rises through the gap, the defect's charge seems to go from +4 to +3, then +2, then −1, then −2. (+4/+3) isn't settled, and came out 0.24 eV above the valence-band top and 5.59 eV below the conduction-band bottom. (+3/+2) isn't settled, and came out 0.56 eV above the valence-band top and 5.26 eV below the conduction-band bottom. (+2/−1) isn't settled: at a charge of 0, a further hole may well be held like the one before it, but this method can't show by how much. Whatever that state's energy, the charges +1 and −1 cross 1.18 eV above the valence-band top and 4.64 eV below the conduction-band bottom, so the acceptor level is at least that deep. The charge of +2 may not be stable at all, since the state at a charge of 0 may lie lower. (−1/−2) lies 1.49 eV above the valence-band top and 4.34 eV below the conduction-band bottom.", "Counting from the valence-band top, the study from r²SCAN's energies, in the same gap, has (+4/+3) at 0.17 eV; (+3/+2) at 0.73 eV; (+2/−1) unsettled at 1.10 eV; (−1/−2) at 1.95 eV. That study's energy at a charge of −1 isn't plain r²SCAN's, whose self-interaction tends to spread a carrier. The trapped hole's energy is taken from its orbital, as calculated in the same structure without that carrier. Not all of that study's levels are settled.", "At a charge of −2, its 3 nearest N (at first 2.02 Å away) move about 0.05 Å outwards, and its nearest S (at first 2.35 Å away) moves about 0.05 Å outwards. At a charge of −1, with one unpaired electron and 85% of the atoms' spin on one S, its 3 nearest N (at first 2.02 Å away) move about 0.05 Å outwards, and its nearest S (at first 2.35 Å away) moves about 0.3 Å outwards. At a charge of +2, one S atom nearby moves 2.3 Å, into the empty site, and then has 2 N at 1.76 Å. At a charge of +3, with one unpaired electron and 81% of the atoms' spin on one S and one N, one S atom nearby moves 2.5 Å, into the empty site, and then has 2 N at 1.72 Å. At a charge of +4, one S atom nearby moves 2.7 Å, into the empty site, and then has 3 N at 1.75 Å.", "With self-interaction taken out, the study in r²SCAN traps a hole 1.95 eV from the valence-band top, at a charge of −1. Methods can differ by half an eV or more on such a carrier, even on one structure.", "At a charge of 0 or above, the vacancy's holes can bond the anions around it in many ways. So further starting structures brought those anions together, or moved one towards the empty site. The most promising new structures, if any, were also relaxed in r²SCAN, and count where it finds them clearly lower. A still lower one isn't ruled out. That near the valence-band top, and at so high a charge, (+4/+3) may not lie in the gap at all, given the error of the correction for the cell's size.", "These further numbers aren't settled. By HSE06's own states, at +4, +3, +2, +1, −1 and −2, (+2/−1) lies 1.39 eV above the valence-band top.", "At a charge of +4 it has in effect become S on Zn's site beside a vacancy of S. No barrier to that change was calculated, so a plain vacancy may persist, with other levels. Only the nearest neighbours are listed, so longer bonds may be left out.", "HSE06 often makes so wide a gap too narrow, by a few tenths of an eV or, in the widest, by over 2 eV, so levels may lie further from one edge or both than is given, and one just inside the true gap may be missed."]}, "run_times": {"this_property": ["Our DFT code, r²SCAN single point (23 atoms, 32 k-points): 10 s on 4 vCPUs (AMD EPYC).", "Our DFT code, HSE06 single point with band energies (23 atoms, 3×3×3 k-mesh, bands at 4 k-points): 62 s on 16 vCPUs (AMD EPYC).", "Our DFT code, r²SCAN single point with band energies (23 atoms, 4×4×4 k-mesh, bands at 4 k-points): 13 s on 4 vCPUs (AMD EPYC).", "Our DFT code, r²SCAN DFPT Γ-point phonons, permittivity and Born charges with their ground state (23 atoms, 32 k-points, further k-points of its own for the field's response): 43 s on 16 vCPUs (AMD EPYC).", "pydefect, finite-size charge corrections, 49 runs: 2 to 3 s each on 4 vCPUs, summing to 1.7 min.", "Its runs, timed or not, include those on the perfect crystal, and the semilocal search for the defect's structures."]}}